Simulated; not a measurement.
{"formula": "Pb3O2(SO4)", "space_group": "P2_1/m", "property": "band gap", "method": {"name": "HSE06, without phonons or spin–orbit coupling, but for the values that name the coupling", "program": "dft", "known_error": "In our tests on 56 compounds of Tl, Pb or Bi, HSE06 without spin–orbit coupling missed the measured gap by 0.5 eV on average, and was usually too wide."}, "notes": ["HSE06's band edges were sought on its k-mesh, at points where the ground state's bands lie at or near their edges, and where its own levels pointed to a narrower gap. So a place that symmetry doesn't fix is usually taken from those bands, and is only rough.", "The change that spin–orbit coupling makes to the gap is from HSE06 made self-consistent with it.", "In our tests on 16 gaps under 4 eV, HSE06 with the coupling was 0.2 eV narrower than measured on average, and it can be 1 eV narrower in an ionic crystal.", "Coordinates of k are in the reciprocal axes of the conventional cell."], "structure": {"cell": {"a": 7.12, "b": 5.747, "c": 7.996, "beta": 101.55}, "sites": [["Pb", "2e", 0.0829, 0.25, 0.373], ["Pb", "2e", 0.225, 0.25, 0.8473], ["Pb", "2e", 0.6035, 0.25, 0.4166], ["S", "2e", 0.6993, 0.25, 0.859], ["O", "2e", 0.8216, 0.25, 0.726], ["O", "2e", 0.8241, 0.25, 0.0294], ["O", "4f", 0.1762, 0.0011, 0.6198], ["O", "4f", 0.4267, 0.5412, 0.1653]], "relaxed_in": "r²SCAN+rVV10", "starting_structure": "a measured one from the Crystallography Open Database"}, "values": {"band_gap_eV": 3.88, "gap_type": "indirect", "valence_top_at": "near k = (0, 0.29, 0.06)", "conduction_bottom_at": "near k = (0.5, 0.13, 0)", "least_direct_gap_eV": 3.94, "least_direct_gap_at": "near k = (0.12, 0.19, 0.14)", "band_gap_with_spin_orbit_eV": 3.7, "least_direct_gap_with_spin_orbit_eV": 3.76}, "ground_state": {"method": "r²SCAN+rVV10", "program": "dft", "energy_above_hull_meV_per_atom": 4, "band_gap_eV": 3.24, "band_gap_with_spin_orbit_eV": 3.07, "magnetic_order": "none"}, "run_times": {"this_property": ["HSE06 single point with band energies, 2 runs (20 atoms): 21 s (12 k-points, bands at 4 k-points) and 35 s (18 k-points, bands at 10 k-points) on 16 vCPUs (AMD EPYC).", "HSE06+SOC single point with band energies (20 atoms, 12 k-points, bands at 4 k-points): 86 s on 32 vCPUs (AMD EPYC).", "Together these used 61 vCPU-minutes."]}}